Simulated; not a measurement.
{"formula": "ZrPt", "space_group": "Cmcm", "property": "relaxed structure and ground state", "method": {"name": "r²SCAN+D4", "program": "dft", "in_general": "The crystal is relaxed with density functional theory in a plane-wave PAW code, using r²SCAN+D4, with spin. That is r²SCAN, a meta-GGA functional, with the D4 correction for dispersion forces. DFT starts from a learned potential's guess (PET-MAD or PET-OMat) where that lies near the starting structure, and from the starting structure too where the guess goes far. A few collinear magnetic orders are tried wherever a moment survives, and the relaxation keeps the starting symmetry unless such an order lowers it. All this is at 0 K, for perfectly ordered crystals, without zero-point energy, spin–orbit coupling or a Hubbard U. D4 adds an attraction between pairs of atoms, whose strength goes by their elements, their numbers of neighbours and their estimated charges, and a term for triples. For many elements the pairs' strength can change abruptly with the number of neighbours, which put steps of up to 40 meV per atom in the energies of their measured crystals as we scaled the cells. Such steps turned up with Be, Na, Mg, K, Ca, Cr, Mn, Fe, Co, Ni, Rb, Sr, Tc, Ru, Pd, In, Sn, Cs, Ba, Eu, Re, Os, Tl and Pb, though seldom with some of them. Smaller ones, of up to about 7 meV per atom, also turned up with some of the other elements, most often Mo and W."}, "structure": {"cell": {"a": 3.431, "b": 10.377, "c": 4.275}, "sites": [["Zr", "4c", 0, 0.1412, 0.25], ["Pt", "4c", 0, 0.4077, 0.25]], "relaxed_in": "r²SCAN+D4", "starting_structure": "a calculated one from the Materials Project", "before_relaxation": {"space_group": "Cmcm", "cell": {"a": 3.433, "b": 10.407, "c": 4.282}, "sites": [["Zr", "4c", 0, 0.1413, 0.25], ["Pt", "4c", 0, 0.4077, 0.25]]}}, "values": {"volume_Å3_per_atom": 19.03, "density_g_per_cm3": 12.49, "formation_energy_eV_per_atom": -1.187, "band_gap_eV": 0.0, "magnetic_order": "none"}, "notes_on_the_results": {"notes": ["Relaxed ZrPt: space group Cmcm, 4 atoms in the primitive cell, 19.03 Å³ per atom, 12.49 g/cm³", "Neighbours: Zr has 7 Pt (1 at 2.77, 4 at 2.79 and 2 at 2.97 Å) and 8 Zr (2 at 3.43, 4 at 3.55 and 2 at 3.63 Å). Pt has 7 Zr (1 at 2.77, 4 at 2.79 and 2 at 2.97 Å) and 2 Pt at 2.87 Å.", "Formation energy: −1.187 eV per atom, from ω-Zr (space group P6/mmm; r²SCAN+D4 puts this form 13 meV per atom lower than hcp Zr) and fcc Pt (space group Fm-3m).", "Magnetism: no moments. No lower state came from starting with parallel spins.", "Band gap (r²SCAN+D4): none, so it is a metal. The density of states at the Fermi level, averaged over about 0.1 eV, is 0.37 per eV per atom."]}, "run_times": {"this_calculation": ["r²SCAN+D4 single point, 4 runs (4 atoms): from 5 s (144 k-points, spin-polarised) to 9 s (420 k-points, spin-polarised, light settings) on 4 vCPUs, summing to 26 s.", "r²SCAN+D4 relaxation (4 atoms, 480 k-points, 6 steps): 15 s on 4 vCPUs (AMD EPYC).", "r²SCAN+D4 relaxation (4 atoms, 3,000 k-points, 8 steps): 20 s on 16 vCPUs (AMD EPYC).", "r²SCAN+D4 single point with band energies (4 atoms, 576 k-points, bands at 446 k-points): 12 s on 4 vCPUs (AMD EPYC).", "Together these used 8.9 vCPU-minutes."]}}